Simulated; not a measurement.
{"material": "Im-3m Mo(110) on P-6m2 LiPd(10-11)", "family": "joints between two conductors", "design": {"substrate": "LiPd", "film": "Mo", "fit": 1}, "method": "One abrupt interface between two stoichiometric slabs in vacuum, at 0 K, with the film strained to the substrate. Indices are on the axes of each space group's standard setting. Each crystal was relaxed beforehand in r²SCAN+rVV10 in VASP. The learned potential PET-MAD ranked its faces and endings, and with D3 chose the arrangement, and but for magnetic metals and some other magnets set the film's thinning and inner displacements and each slab's far face, which DFT holds as they are. r²SCAN+rVV10 in our DFT code (PAW, 480 eV, dipole correction) relaxed up to 6 Å on each side of the interface, and the same atoms of each slab alone, for up to three pairs of endings. The values are those of the pair with the highest work of separation less the cost of its two cuts, which is the potential's less what the bare slabs gain in DFT.", "check_against_measurements": {"summary": "The works were compared with published values for 30 pairs. The 6 pairs of solid elements, whose values rest on estimated surface energies, were 0.27 J/m² off (root mean square), but the 24 of a metal on a carbide, nitride or boride, mostly measured as liquid drops and then raised by 28% (the median by which the solid metals' calculated surface energies exceed their liquids' measured surface tensions), were 1.3 J/m² too high on average, and their differences hardly beat predicting none (1.15 against 1.26 J/m²). The work functions of 41 faces, nearly all of elements, were 0.31 eV off, and 0.11 eV too low on average. Works between other compounds, and the distance, are unchecked. About a fifth of the library was added after this comparison: most of its magnets, ordered alloys and semimetals, every crystal of over 24 atoms, and those with Pr, Nd or a noble gas.", "properties": {"work of separation": {"bar": "missed, with an error in a change of 1.18 J/m², against a bar of 0.45 and 1.44 for predicting no change", "least_change_taken_as_resolved": "1.45 J/m²"}, "contact potential": {"bar": "missed, with an error in a change of 0.41 eV, against a bar of 0.30 and 0.82 for predicting no change", "least_change_taken_as_resolved": "0.45 eV"}}}, "warnings": ["Nothing tests how far the two crystals would react in time, or whether this interface could be grown. Other faces, endings or oxygen contents can give very different values."], "substrate": {"formula": "LiPd", "space_group": "P-6m2", "lattice_lengths_A": [2.76, 2.76, 4.127], "face": "(10-11)", "cells_in_the_ending": 1, "outer_planes_before_relaxing": "Li, Pd at 0.3 Å, Li at 2.1 Å, Pd at 2.4 Å", "on_the_relaxed_bare_face": "each element's outermost atom lies at a depth of 0.0 Å for Li and 0.6 Å for Pd", "bare_work_function_eV": 3.69}, "film": {"formula": "Mo", "space_group": "Im-3m", "lattice_lengths_A": [3.149, 3.149, 3.149], "face": "(110)", "cells_in_the_ending": 1, "outer_planes_before_relaxing": "Mo, Mo at 2.2 Å", "note": "The lattice lengths are the unstrained crystal's, and the bare levels the strained film's.", "bare_work_function_eV": 4.59}, "fit": "9 cells of Mo(110) on 5 of LiPd(10-11), with [1-11] along [4-51-3], in 65.8 Å² and 114 atoms; the film is strained by +3.3% and +1.0% in the plane and −1.5% along its normal", "values": {"work_of_separation_J_per_m2": 3.19, "shortest_distance_across_A": 2.6, "contact_potential_eV": 0.9}, "standard_errors": {}, "definitions": {"work_of_separation_J_per_m2": "The energy to part the interface into two relaxed slabs, with the film still strained.", "shortest_distance_across_A": "The shortest distance between an atom of the substrate and one of the film.", "contact_potential_eV": "The film's work function less the substrate's, on the bare faces that join."}, "search": ["the learned potential PET-MAD, with D3's dispersion, relaxed 32 placings, and has a work of separation of 3.53 J/m² for this one", "LiPd ends, before relaxing and in one cell of its face, in Li, Pd at 0.3 Å, Li at 2.1 Å, Pd at 2.4 Å"], "other_endings": [], "bonding": "shortest distance across 2.60 Å (Mo–Pd, the film's atom first); contacts within 1.17 times their covalent radii and 0.7 Å of both atoms' shortest: Mo–Pd 22.8 per nm² at 2.60–3.19 Å, Mo–Li 22.8 per nm² at 2.69–3.16 Å", "structure": {"cell_A": [[-6.901, -4.77, 0.0], [6.901, -4.77, 0.0], [0.0, 0.0, 38.4]], "symbols": "Pd Li Pd Li Pd Li Pd Li Pd Li Pd Li Pd Li Pd Li Pd Li Pd Li Pd Li Pd Li Pd Li Pd Li Pd Li Pd Li Pd Li Pd Li Pd Li Pd Li Pd Li Pd Li Pd Li Pd Li Pd Li Pd Li Pd Li Pd Li Pd Li Pd Li Mo Mo Mo Mo Mo Mo Mo Mo Mo Mo Mo Mo Mo Mo Mo Mo Mo Mo Mo Mo Mo Mo Mo Mo Mo Mo Mo Mo Mo Mo Mo Mo Mo Mo Mo Mo Mo Mo Mo Mo Mo Mo Mo Mo Mo Mo Mo Mo Mo Mo Mo Mo Mo Mo", "substrate_atoms": 60, "positions_from_the_learned_potential_A": [[-2.75, -3.91, 7.57], [4.14, -6.15, 7.57], [2.76, -7.42, 9.54], [2.76, -4.89, 9.8], [4.14, -6.21, 11.58], [-4.14, -3.63, 11.88], [2.77, -4.96, 13.62], [-2.87, -2.43, 13.89], [-4.17, -3.66, 15.72], [2.44, -5.93, 15.88], [-3.04, -2.23, 17.92], [-5.1, -4.6, 17.74], [0.01, -3.91, 7.57], [0.0, -1.38, 7.57], [-1.38, -2.65, 9.54], [5.52, -4.89, 9.8], [0.0, -1.44, 11.58], [-1.38, -3.63, 11.88], [5.52, -4.99, 13.63], [-0.11, -2.44, 13.89], [-1.42, -3.71, 15.69], [-1.79, -1.24, 15.89], [-0.2, -2.63, 17.88], [-2.28, -4.66, 17.86], [2.77, -3.91, 7.57], [-4.14, -6.15, 7.57], [1.38, -2.65, 9.54], [-5.52, -4.89, 9.8], [-4.14, -6.21, 11.58], [1.38, -3.63, 11.88], [-5.51, -4.97, 13.64], [2.66, -2.42, 13.9], [1.35, -3.69, 15.7], [0.94, -1.25, 15.88], [2.46, -2.15, 17.84], [0.6, -4.86, 17.75], [-5.51, -3.91, 7.57], [1.38, -6.15, 7.57], [0.0, -7.42, 9.54], [-0.0, -4.89, 9.8], [1.38, -6.21, 11.58], [-0.0, -8.4, 11.88], [0.01, -4.98, 13.65], [1.28, -7.19, 13.93], [-0.07, -8.52, 15.7], [-0.44, -6.03, 15.89], [1.14, -7.16, 17.74], [6.05, -4.92, 17.87], [5.53, -3.91, 7.57], [-1.38, -6.15, 7.57], [-2.76, -7.42, 9.54], [-2.76, -4.89, 9.8], [-1.38, -6.21, 11.58], [4.14, -3.63, 11.88], [-2.76, -4.97, 13.63], [-1.5, -7.21, 13.88], [4.1, -3.69, 15.7], [-3.14, -5.96, 15.88], [-1.61, -7.28, 17.91], [3.21, -4.47, 17.85], [-2.32, -4.68, 30.83], [-0.78, -5.21, 28.77], [-2.32, -4.68, 26.57], [-0.78, -5.21, 24.4], [-2.31, -4.68, 22.19], [-0.77, -5.22, 20.08], [-4.62, -6.27, 30.83], [-3.08, -6.8, 28.77], [-4.62, -6.27, 26.57], [-3.08, -6.8, 24.39], [-4.63, -6.27, 22.2], [-3.04, -6.75, 20.07], [-0.02, -3.09, 30.83], [1.52, -3.62, 28.77], [-0.02, -3.09, 26.57], [1.52, -3.63, 24.4], [0.0, -3.09, 22.2], [1.53, -3.65, 20.07], [1.52, -8.39, 30.83], [-3.85, -4.15, 28.77], [1.51, -8.39, 26.57], [-3.85, -4.15, 24.4], [1.54, -8.39, 22.18], [-3.83, -4.18, 20.09], [6.12, -5.21, 30.83], [0.75, -0.97, 28.77], [6.12, -5.21, 26.57], [0.76, -0.97, 24.39], [6.11, -5.21, 22.19], [0.77, -0.97, 20.07], [3.82, -6.8, 30.83], [-1.55, -2.56, 28.77], [3.82, -6.8, 26.57], [-1.55, -2.56, 24.4], [3.8, -6.8, 22.21], [-1.55, -2.56, 20.08], [0.75, -5.74, 30.83], [2.28, -6.27, 28.77], [0.75, -5.74, 26.57], [2.29, -6.27, 24.39], [0.73, -5.74, 22.19], [2.28, -6.22, 20.04], [-1.55, -7.33, 30.83], [-0.02, -7.86, 28.77], [-1.55, -7.33, 26.57], [-0.01, -7.86, 24.39], [-1.53, -7.33, 22.21], [0.02, -7.9, 20.04], [3.05, -4.15, 30.83], [4.59, -4.68, 28.77], [3.05, -4.15, 26.57], [4.59, -4.68, 24.4], [3.07, -4.14, 22.18], [4.6, -4.7, 20.11]], "relaxed_positions_A": [[-2.75, -3.91, 7.57], [4.14, -6.15, 7.57], [2.76, -7.42, 9.54], [2.76, -4.89, 9.8], [4.14, -6.21, 11.58], [-4.14, -3.63, 11.88], [2.76, -4.98, 13.64], [-2.85, -2.44, 13.92], [-4.17, -3.71, 15.73], [2.45, -6.0, 15.91], [-3.02, -2.36, 17.96], [-5.0, -4.76, 17.79], [0.01, -3.91, 7.57], [0.0, -1.38, 7.57], [-1.38, -2.65, 9.54], [5.52, -4.89, 9.8], [0.0, -1.44, 11.58], [-1.38, -3.63, 11.88], [5.51, -5.0, 13.65], [-0.1, -2.45, 13.91], [-1.42, -3.76, 15.71], [-1.73, -1.27, 15.95], [-0.19, -2.61, 17.9], [-2.22, -4.73, 17.93], [2.77, -3.91, 7.57], [-4.14, -6.15, 7.57], [1.38, -2.65, 9.54], [-5.52, -4.89, 9.8], [-4.14, -6.21, 11.58], [1.38, -3.63, 11.88], [-5.52, -4.98, 13.65], [2.67, -2.43, 13.93], [1.34, -3.75, 15.7], [1.0, -1.29, 15.91], [2.51, -2.37, 17.84], [0.64, -4.89, 17.83], [-5.51, -3.91, 7.57], [1.38, -6.15, 7.57], [0.0, -7.42, 9.54], [-0.0, -4.89, 9.8], [1.38, -6.21, 11.58], [-0.0, -8.4, 11.88], [-0.01, -4.99, 13.65], [1.28, -7.21, 13.93], [-0.05, -8.55, 15.71], [-0.38, -6.07, 15.94], [1.17, -7.26, 17.8], [6.12, -4.9, 17.92], [5.53, -3.91, 7.57], [-1.38, -6.15, 7.57], [-2.76, -7.42, 9.54], [-2.76, -4.89, 9.8], [-1.38, -6.21, 11.58], [4.14, -3.63, 11.88], [-2.77, -4.99, 13.64], [-1.48, -7.22, 13.91], [4.1, -3.72, 15.73], [-3.08, -6.0, 15.93], [-1.59, -7.3, 17.98], [3.26, -4.65, 17.87], [-2.29, -4.69, 30.9], [-0.76, -5.22, 28.84], [-2.3, -4.69, 26.64], [-0.76, -5.22, 24.44], [-2.3, -4.69, 22.25], [-0.77, -5.24, 20.2], [-4.59, -6.28, 30.9], [-3.06, -6.81, 28.84], [-4.6, -6.28, 26.64], [-3.06, -6.81, 24.44], [-4.61, -6.28, 22.28], [-3.08, -6.77, 20.11], [0.01, -3.1, 30.9], [1.54, -3.63, 28.84], [0.0, -3.1, 26.64], [1.53, -3.63, 24.44], [0.01, -3.1, 22.28], [1.53, -3.65, 20.15], [1.54, -8.4, 30.9], [-3.83, -4.16, 28.84], [1.54, -8.4, 26.64], [-3.84, -4.16, 24.45], [1.55, -8.4, 22.26], [-3.85, -4.15, 20.2], [6.14, -5.22, 30.9], [0.77, -0.98, 28.84], [6.14, -5.22, 26.64], [0.78, -0.98, 24.44], [6.12, -5.22, 22.26], [0.78, -1.0, 20.15], [3.84, -6.81, 30.9], [-1.53, -2.57, 28.84], [3.84, -6.81, 26.64], [-1.54, -2.57, 24.44], [3.83, -6.81, 22.28], [-1.51, -2.57, 20.13], [0.77, -5.75, 30.9], [2.31, -6.28, 28.84], [0.77, -5.75, 26.64], [2.31, -6.28, 24.44], [0.75, -5.75, 22.27], [2.28, -6.24, 20.09], [-1.53, -7.34, 30.9], [0.01, -7.87, 28.84], [-1.53, -7.34, 26.64], [-0.01, -7.87, 24.44], [-1.52, -7.34, 22.28], [0.04, -7.92, 20.12], [3.07, -4.16, 30.9], [4.61, -4.69, 28.84], [3.07, -4.16, 26.64], [4.6, -4.69, 24.44], [3.08, -4.16, 22.25], [4.59, -4.7, 20.21]], "largest_force_eV_per_A": 0.026}, "run_times": ["structure search with the learned potential PET-MAD and D3 (114 atoms): 197 s on 16 vCPUs (AMD EPYC).", "r²SCAN+rVV10 relaxation of a slab in our DFT code, 3 runs (54 to 114 atoms): 40 to 300 s each on 16 vCPUs (Intel Xeon).", "r²SCAN+rVV10 single point of a slab in our DFT code, 3 runs (54 to 114 atoms): 17 to 205 s each on 16 vCPUs (AMD EPYC)."]}